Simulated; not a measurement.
{"title": "A matched pair for the selective deposition of Mo: MoCl₅, with no inhibitor, on Mo(110) and on methylated SiO₂", "precursor": "MoCl₅ [molybdenum pentachloride]", "co-reactant": "H₂ [hydrogen]", "series": ["Selective deposition: each precursor, with no inhibitor, on two surfaces. The first is bare Mo(110), and the second is amorphous SiO₂ with 4.1 Si–CH₃ per nm²", "Selective deposition: MoCl₅ [molybdenum pentachloride], with no inhibitor, on two surfaces. The first is bare Mo(110), and the second is each member in turn"], "method": "Plane-wave PAW DFT, on periodic slabs. Learned potentials quenched any glass and proposed the poses and paths, and r²SCAN+rVV10 refined the lowest, so it gives the structures, bond lengths and charges. The other functionals' energies are single points on those structures, with hybrids only where the slab has a gap. A lower pose or path may exist, and only a few sorts of first reaction were searched.", "known_errors": "Such calculations failed our test of whether they predict a measured selectivity. A kinetic rule, which we fixed beforehand, turned their energies into a call of growth on one surface, on the other, or with no selectivity. It was right for 22 of 50 published cases (44%), where always saying “no selectivity” is right for 25. Of the 25 selective cases it got 6 and had 3 backwards, and it called 9 of the other 25 selective. Where all the functionals agreed it was right for 19 of 38. On 24 further cases it got 11, as does that same guess. This tests the slabs, the energies and that rule together, and says nothing of any one energy's accuracy. The simpler comparisons of rates that are given here weren't tested themselves, and neither they nor the methods' agreement should be read as a forecast of whether or where a film grows. Each surface is one small, ideal patch, which is taken to stay as it is. A rate is that of the most reactive site that was found, however scarce, so a face with few such sites can seem as reactive as one with many. Steps, grain boundaries, dirt, later reactions, the precursor's decomposition in the gas and the growth of nuclei are left out, so a ratio of first steps' rates isn't a film's selectivity. This method's transition states missed our check against measurements: r²SCAN+rVV10 put 18 of 19, mostly of small molecules on silicon and metals, lower against the gas than experiments do, and was off by 0.38 eV on average (76% of their mean size, or 3.7 decades in a rate at 250 °C), and rev-vdW-DF2 by 0.30 eV (59%). A second check judged r²SCAN+rVV10's mean errors by pass marks that we fixed beforehand. Its measurements are mostly of small molecules, and its desorptions mostly of weakly bound ones, near 200 K. The 55 free-energy barriers to desorption from metals were 22% off, mostly too high, which passes, but is no better than guessing one value for all (rev-vdW-DF2 was 30% off, mostly too low, and misses). Without Au and Ag r²SCAN+rVV10's error is 32%, which would miss. The 31 on bare oxides and graphite were 18% off, which passes (rev-vdW-DF2 was 29% off, and misses). The 20 prefactors of desorption were 1.5 decades off, mostly too high, which only just passes, but is no better than guessing one value for all. The 16 free-energy barriers to a first reaction on metals were 26% off, mostly too low, which misses (rev-vdW-DF2 was 26% off, mostly too low, and misses). The 14 free-energy barriers to a layer's decomposition on metals were 51% off, mostly too high, which misses, and is no better than guessing one value for all (rev-vdW-DF2 was 50% off, and misses). The worst was four times too high, in a perfect layer that left its fragments no free site, and 3 more layers gave no value. The 10 chances that a precursor reacts at a collision were 4.2 decades off, too high in 8, which misses, and is no better than guessing one value for all (rev-vdW-DF2 was 4.0 decades off, too high in 8, and misses). About half of those references are our estimates from the dose that saturates a face, whereas the calculation is for its best site. The 12 chances that H₂ or CH₄ reacts at a collision with a metal were 1.6 decades off, too high in 12, which passes (rev-vdW-DF2 was 1.0 decades off, too high in 10, and passes). The 43 full layers' densities were 27% off, which misses. On metals the outcome was right for 42 of 43 molecules that react on heating, and 18 of 27 that leave whole, which misses. Another 5 of its slowest cases hadn't ended. No rate was checked for a precursor of Mo, Ru or Hf, on a native oxide, or for any precursor on a layer. The methylated SiO₂ slab may not be in its lowest form. ", "definitions": "Energies are electronic ones, in eV, with no zero-point term. A binding energy, a top and a reaction energy count from the surface and the molecule apart, and are negative where they lie lower. A reaction's top is its highest saddle, or what stands in for one, and its products may lie higher still. Its barrier is that top above the whole molecule's bound state, as it's given. No barrier was searched between that state and the gas or a path's start, so the desorption barrier is taken as the binding's size. A reaction's values are those of the site where its path was followed, and its product may lie lower at another. A table of the fastest reaction's rates takes each method's own fastest at each temperature. A star marks what is bound to the surface, and ·H a molecule or ligand that has taken up a hydrogen.", "rates": {"about": "Rates are by transition-state theory, from each named method's energies on r²SCAN+rVV10's structures, with a value for each temperature. The spread is the range of the methods' logarithms. rev-vdW-DF2 and optB88-vdW are close kin, so their agreement shows little. Gases are ideal, with their translation, rigid rotation, symmetry number and spin. Calculated vibrations are r²SCAN+rVV10's harmonic ones, of the whole molecule and of the surface's light atoms that it engages. A small imaginary one counts as real, and any under 50 cm⁻¹ is raised to that. Estimated vibrations come from a rule of ours, which turns a gas's rigid motions into soft vibrations and is fitted to calculated ones, so their prefactors are only typical ones. On 919 calculated states, most of them outside that fit, it misses the free energy's thermal part by 12% on average (about 13-fold in a rate at 280 °C), and by far more with bulky ligands, so it's shifted to match a like calculated state where there is one. Every site is taken to cover 0.2 nm², to match the calculated one, to ignore its neighbours and to trap each molecule that strikes it while it's empty. Desorption follows from that by detailed balance. “At once” marks a constant over kT/h, about 10¹³ s⁻¹, where this theory fails and no spread is given. A reaction's rate is how fast an unreacted site is converted for good, if that were its only reaction. A product can fall back until its by-product leaves, or until a further step uses it up, which is assumed to take a second. Only the time that a site spends unreacted is counted, so a rate can exceed that step's. A reaction with no barrier, whose product lies below the bound molecule, is taken straight from the gas, with no wait as that molecule, so its rate is an upper limit. An H atom that splits off an arriving molecule on a metal is assumed not to return. The rate includes the wait for a molecule, so it can't exceed the collisions, and methods that all reach that limit may still differ on the barrier. Tunnelling, other conformers and a weakly bound molecule's free gliding are left out, so the spread isn't the whole error. These are single steps on an ideal face, and not rates of growth.", "celsius": [250, 400, 550], "pressures_Pa": {"precursor": 10, "co-reactant": 100}}, "surfaces": {"Mo(110)": {"is": "bare Mo(110)", "work_function_eV": {"r²SCAN+rVV10": 4.74}}, "methylated SiO₂": {"is": "amorphous SiO₂ with 4.1 Si–CH₃ per nm²", "note": "This is one patch of 1.5 nm² of one glass, whose sites differ from each other and from other patches'. It has strained small rings, and hollows about 5 Å deep. Its CH₃ are crowded, so taking one off can also release strain.", "slab's_band_edges_from_the_vacuum_eV": {"r²SCAN+rVV10": {"highest_filled": -7.25, "lowest_empty": -1.11}, "HSE06-D3(BJ)": {"highest_filled": -7.93, "lowest_empty": -0.94}}}}, "precursor_on_the_clean_surfaces": {"Mo(110)": {"cell": "1.12 nm², 64 atoms before the gas, 3×3 k-points and 510 eV", "doubts": ["Some of these results are doubtful; see the notes after them."], "whole_molecule": {"held_by": "4 bonds between its Mo and the face's Mo and 8 bonds between its Cl and the face's Mo", "shortest_distances_Å": {"its Mo to the face's Mo": 2.58, "its Cl to the face's Mo": 2.41}, "its_most_stretched_bond": "Mo–Cl, by 16%", "bader_charge_of_the_bound_molecule_e": -1.8, "binding_energy_eV": {"r²SCAN+rVV10": -6.78, "rev-vdW-DF2": -6.31, "optB88-vdW": -6.23, "spread": "0.55 eV (8%)"}, "vibrations": "calculated", "desorption": {"log10_prefactor_per_second_at_400_C": 17.4, "log10_rate_constant_per_second": {"r²SCAN+rVV10": [-46.6, -32.3, -23.3], "rev-vdW-DF2": [-42.0, -28.8, -20.4], "optB88-vdW": [-41.3, -28.2, -19.9], "spread": [5.3, 4.1, 3.4]}}}, "fastest_reaction_by_r²SCAN+rVV10_at_400_C": {"equation": "MoCl₅ → MoCl₄* + Cl*", "doubts": ["Some of these results are doubtful; see the notes after them."], "sort": "scission of its Mo–Cl bond", "bader_charge_of_the_gas's_atoms_at_its_end_e": -2.19, "vibrations": "calculated", "notes_on_the_results": {"doubts": ["No barrier was found on the path to its product, so its rate is an upper limit."]}}, "log10_rate_of_the_fastest_reaction_per_site_per_second": {"r²SCAN+rVV10": [4.1, 4.1, 4.0], "rev-vdW-DF2": [4.1, 4.1, 4.0], "optB88-vdW": [4.1, 4.1, 4.0], "spread": [0.0, 0.0, 0.0]}, "notes_on_the_results": {"doubts": ["The search for poses also met a reacted state (MoCl₅ → MoCl₃* + Cl* + Cl*) at about -7.7 eV in r²SCAN+rVV10, below the bound molecule and every product on the surface that is given. No path to it is given, so the molecule may be held more firmly than these values and rates suggest."]}}}, "co_reactant_on_the_clean_surface": {"Mo(110)": {"cell": "1.12 nm², 64 atoms before the gas, 3×3 k-points and 510 eV", "whole_molecule": {"held_by": "2 bonds between its H and the face's Mo", "shortest_distances_Å": {"its H to the face's Mo": 1.88}, "its_most_stretched_bond": "H–H, by 17%", "bader_charge_of_the_bound_molecule_e": -0.17, "binding_energy_eV": {"r²SCAN+rVV10": -0.5, "rev-vdW-DF2": -0.4, "optB88-vdW": -0.35, "spread": "0.15 eV (30%)"}, "vibrations": "calculated", "desorption": {"log10_prefactor_per_second_at_400_C": 14.4, "log10_rate_constant_per_second": {"r²SCAN+rVV10": [10.2, 11.2, 11.7], "rev-vdW-DF2": [11.1, 11.9, 12.3], "optB88-vdW": [11.6, 12.3, 12.6], "spread": [1.4, 1.1, 0.9]}}}, "fastest_reaction_by_r²SCAN+rVV10_at_400_C": {"equation": "H₂ → H* + H*", "doubts": ["Some of these results are doubtful; see the notes after them."], "sort": "scission of its H–H bond", "lengths_at_its_top_Å": {"H–H, parting": 1.06}, "bader_charge_of_the_gas's_atoms_at_its_end_e": -0.98, "barrier_eV": {"r²SCAN+rVV10": 0.05, "rev-vdW-DF2": 0.07, "optB88-vdW": 0.08, "spread": "0.03 eV"}, "top_eV": {"r²SCAN+rVV10": -0.45, "rev-vdW-DF2": -0.34, "optB88-vdW": -0.27, "spread": "0.18 eV (40%)"}, "reaction_energy_eV": {"r²SCAN+rVV10": -1.62, "rev-vdW-DF2": -1.41, "optB88-vdW": -1.33, "spread": "0.29 eV (18%)"}, "vibrations": "calculated", "log10_prefactor_per_second_at_400_C": 13.0, "notes_on_the_results": {"doubts": ["By r²SCAN+rVV10 at 400 °C its H could return within a second, so its rate holds only if that H is carried off."]}}, "log10_rate_of_the_fastest_reaction_per_site_per_second": {"r²SCAN+rVV10": [6.2, 6.2, 6.1], "rev-vdW-DF2": [6.2, 6.1, 6.0], "optB88-vdW": [6.2, 6.0, 5.9], "spread": [0.0, 0.2, 0.2]}}}, "comparison": {"about": "These are calculated steps on ideal slabs, and no forecast of whether or where a film grows, even where the methods agree. A rule that we built on such steps called 22 of 50 published cases of selective deposition rightly (44%), where always saying “no selectivity” gets 25. What follows comes from the same states as the rates above. The precursor's uptake is how often an empty site gains it for at least a second. Where the bound molecule stays that long, every collision is assumed to count, less any that a calculated saddle before that state turns back. Otherwise it's the collisions times the chance of its likeliest reaction that leaves its central atom there. It has a range where a product can fall back or carry that atom off, or where the whole molecule, if it ignored its neighbours, would fill most sites but leaves within a second, as the further step that uses that state up takes a second or no time. Where r²SCAN+rVV10 has a by-product leave within that second, its calculated exit is the further step, and gives no range.", "log10_of_the_precursor's_uptake_on_Mo(110)_over_that_on_methylated SiO₂": {"r²SCAN+rVV10": ["18.3 to 28.8", "15.4 to 26.0", "13.5 to 24.2"], "rev-vdW-DF2": ["18.9 to 29.3", "15.8 to 26.4", "13.8 to 24.5"], "optB88-vdW": ["17.0 to 27.4", "14.4 to 24.9", "12.6 to 23.3"], "spread": [1.9, 1.5, 1.2]}, "at_400_C": "By r²SCAN+rVV10, on Mo(110) the precursor binds by 6.8 eV and stays, and is assumed to be taken up at every collision, which is an upper limit, as any barrier on its way in is left out. On methylated SiO₂ the precursor is taken up by reacting (MoCl₅ → MoCl₄* + Cl*, opening one of the face's Si–O bonds), at under 10^-10 s⁻¹. Its calculated uptake is at least tenfold faster on Mo(110) by all 3 methods."}, "run_times": {"about": "Measured hours of all the calculations that this pair draws on, most of which other records share. A card is a GPU.", "programs": ["dft", "dft", "PET-MAD-S 1.6.0", "simple-dftd3 1.7"], "r²SCAN+rVV10": {"core_hours": 379.4}, "rev-vdW-DF2": {"core_hours": 15.42}, "optB88-vdW": {"core_hours": 13.98}, "HSE06-D3(BJ)": {"core_hours": 20.13, "card_hours": 0.01}, "searches, and other runs": {"core_hours": 171.32, "card_hours": 0.06}}}